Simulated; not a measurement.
{"formula": "AgCuMgF6", "space_group": "C2/c", "property": "magnetic ordering temperature, exchange couplings and magnons", "method": {"name": "r²SCAN+U (U = 3 eV on Cu) fit to collinear orders' energies, with a classical Monte Carlo", "program": "The DFT code and UppASD 6.0.2", "known_error": "Our tests had too few crystals with such spins to give its error."}, "notes": ["The couplings are from the energies of collinear orders, with the relaxed crystal held. 22 runs were made, in cells of up to 72 atoms. The k-meshes have 27 to 48 points.", "The Curie–Weiss temperature is much rougher than an ordering temperature, and can have the wrong sign where couplings compete.", "With the same couplings, quantum spins S would have mean-field and Curie–Weiss temperatures (S + 1)/S times as large as these classical ones.", "With a U the couplings and magnons may still be too strong. Classical spins order too low, which can hide that in the temperature.", "The remaining notes are on the crystal's structure and ground state.", "r²SCAN+U can choose the wrong magnetic order, or give one to a crystal that really has none.", "Where Cu is beyond divalent, the gap and the moments can be false: r²SCAN with a U gave both to LaCuO₃, whose films are paramagnetic metals (Wang et al., arXiv:2504.07369, 2025).", "With a U, an order of the d orbitals can distort a crystal far more than it really does."], "caution": "Some of these results are doubtful; see the notes after them.", "values": {"neel_temperature_K": null}, "structure": {"cell": {"a": 5.374, "b": 8.861, "c": 9.452, "beta": 93.55}, "sites": [["Ag", "4a", 0, 0, 0], ["Cu", "4e", 0, 0.3457, 0.25], ["Mg", "4e", 0, 0.6839, 0.25], ["F", "8f", 0.1476, 0.4896, 0.8618], ["F", "8f", 0.161, 0.159, 0.8737], ["F", "8f", 0.1915, 0.1964, 0.352]], "relaxed_in": "r²SCAN+U (U = 3 eV on Cu)", "starting_structure": "a calculated one from the Alexandria database"}, "ground_state": {"method": "r²SCAN+U", "program": "dft", "energy_above_hull_meV_per_atom": 38, "magnetic_order": "antiferromagnetic"}, "notes_on_the_results": {"notes": ["Without a U, this fit gave KCuF₃ five times its measured temperature, so with spins on Cu none of the figures below is given as a value.", "They are fitted to E = −Σ J e·e over pairs of unit vectors, so a positive J favours parallel spins. There are 7 couplings, out to 4.7 Å, which take in those of longer bonds. Of the couplings, 3 are too small to tell from none, and taken as none. The fit misses the energies by 0.37 meV per spin, where those energies span 19 meV per spin. So large a misfit could hide weak couplings that matter, so the results are rough. The spins are Ag 1.0 and Cu 1.0 μB, by the orders' net moments. Divalent silver is like divalent copper, for which KCuF₃ came out over four times too warm, and it has hardly been tested here.", "The chief couplings in meV, each with the first atom's number of such neighbours and how their spins lie: Ag–Cu −3.35 (2 at 3.73 Å, opposed), +5.99 (2 at 3.93 Å, parallel).", "All of one atom's couplings add up to: Ag +18.7, Cu +18.7 meV. In such a sum each counts as positive where it favours this order. In the model, parallel spins lie 6.7 meV per spin above this order, with the structure held.", "In the model this order is stable against every small turn, so no spiral, canting or other order lies lower.", "In a classical Monte Carlo (UppASD) it orders at 29 K, against 72 K in mean field. In one direction its order has next to no stiffness, since its layers or chains are hardly coupled or since couplings cancel, and a lone layer or chain of such spins never quite orders. So the Monte Carlo's figure is only an estimate: the temperature at which the order spreads across the finite sample that was simulated, or across one of its layers. Whether and where the real crystal orders would depend on its anisotropy and on quantum fluctuations, which are left out. The Curie–Weiss temperature is +20 K.", "Magnons, by UppASD's linear spin-wave theory without anisotropy: their band is 61 meV wide, and long waves travel at 10 km/s in the fastest direction. The long waves' speed in the slowest direction couldn't be settled.", "The remaining notes are on the crystal's structure and ground state.", "The crystal's relaxation began in space group P-31c with 18 atoms in the primitive cell, and didn't keep that symmetry.", "The crystal has moments on Ag, which has no U, and in our tests on such compounds the gap in r²SCAN+U was typically a third of HSE06's."]}, "run_times": {"this_property": ["r²SCAN+U single point, 22 runs (spin-polarised): from 23 s (36 atoms, 48 k-points) to 1.9 min (72 atoms, 3×3×3 k-mesh) on 16 vCPUs (AMD EPYC), summing to 21 min.", "UppASD, classical Heisenberg Monte Carlo temperature scan with the model's ground state and spin waves (8 spins and 16 couplings per cell, supercells of some thousands of spins): 58 s on 16 vCPUs (AMD EPYC).", "Together these used 5.8 vCPU-hours."]}}